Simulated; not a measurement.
{"series": "Permittivity and gap: rutile TiO₂ with 4 Al for Ti and 4 M for Ti in 8 formula units, in the lowest arrangement found, stress-free", "what_changes": "M", "about": "These values are gathered from the members' own records, and the series may have further members that aren't given here. A pair of members is compared in the methods that have both. The methods disagree on it if two put it in opposite orders, each by more than any stated margin, and it's otherwise too close to tell if one is within that margin. Signs are counted likewise. A percentage is null where the mean size is within the margin. Agreement between methods doesn't show that they're right.", "quantities": [{"quantity": "1000 over the mean static permittivity", "methods_and_checks": ["DFT in VASP at 0 K, in small ordered cells, from structures that the learned potential PET-MAD proposed. Each functional has its own relaxations. A ferroelectric cell's permittivity is that of one frozen domain. So a dopant or strain that makes it more polar can lower it here, and yet raise it at room temperature, by bringing the Curie point nearer. No such permittivity has a check against measurements. Of the checks against measurements that bear on such cells, r²SCAN+rVV10 passed 1 and missed 3, as the members' records say. It missed the check of changes with doping and alloying. A doped cell is one arrangement in one shape of cell, either of which can decide the sign of a change. Undoped rutile TiO₂ is much too soft here. Its permittivity in r²SCAN+rVV10 is about 270 along a and 440 along c, against a measured 90 and 167 at room temperature, and 115 and 251 at 4 K (Samara and Peercy). So it probably turns polar too readily with strain or dopants. In PBEsol even the stress-free crystal distorts, by its vibration at (½, ½, ¼), which the real one doesn't."], "members": [{"member": "Sb", "note": "As the cell repeats, its added Al and Sb atoms form an endless network of sites under 4.7 Å apart.", "r²SCAN+rVV10": 93.9, "PBEsol": 87.7, "LDA": 91.8}, {"member": "Ta", "note": "As the cell repeats, its added Al and Ta atoms form an endless network of sites under 4.7 Å apart.", "r²SCAN+rVV10": 38.6, "PBEsol": 35.7, "LDA": 37.6}], "agreement": {"margin": 0.7, "all methods": {"on_each_member's_sign": {"agree": 2, "disagree": 0}, "on_each_pair's_order": {"agree": 1, "disagree": 0}}, "PBEsol against r²SCAN+rVV10": {"on_each_member's_sign": {"agree": 2, "disagree": 0}, "on_each_pair's_order": {"agree": 1, "disagree": 0}, "mean_difference": -4.55, "mean_absolute_difference_as_percent_of_the_mean_size": 6.9, "mean_absolute_difference_in_changes_between_members_as_percent_of_their_mean_size": 6.0}, "LDA against r²SCAN+rVV10": {"on_each_member's_sign": {"agree": 2, "disagree": 0}, "on_each_pair's_order": {"agree": 1, "disagree": 0}, "mean_difference": -1.55, "mean_absolute_difference_as_percent_of_the_mean_size": 2.3, "mean_absolute_difference_in_changes_between_members_as_percent_of_their_mean_size": 2.0}}}, {"quantity": "the permittivity between fields of ±1 MV/cm along the most polarisable axis", "methods_and_checks": ["DFT in VASP at 0 K, in small ordered cells, from structures that the learned potential PET-MAD proposed. Each functional has its own relaxations. Of the checks against measurements that bear on such cells, r²SCAN+rVV10 passed none and missed 1, as the members' records say. A doped cell is one arrangement in one shape of cell, either of which can decide the sign of a change."], "members": [{"member": "Sb", "note": "As the cell repeats, its added Al and Sb atoms form an endless network of sites under 4.7 Å apart.", "r²SCAN+rVV10": 11.4, "PBEsol": 12.3, "LDA": 11.7}, {"member": "Ta", "note": "As the cell repeats, its added Al and Ta atoms form an endless network of sites under 4.7 Å apart.", "r²SCAN+rVV10": 29.9, "PBEsol": 32.7, "LDA": 30.9}], "agreement": {"margin": 0.9, "all methods": {"on_each_member's_sign": {"agree": 2, "disagree": 0}, "on_each_pair's_order": {"agree": 1, "disagree": 0}}, "PBEsol against r²SCAN+rVV10": {"on_each_member's_sign": {"agree": 2, "disagree": 0}, "on_each_pair's_order": {"agree": 1, "disagree": 0}, "mean_difference": 1.85, "mean_absolute_difference_as_percent_of_the_mean_size": 9.0, "mean_absolute_difference_in_changes_between_members_as_percent_of_their_mean_size": 10.3}, "LDA against r²SCAN+rVV10": {"on_each_member's_sign": {"agree": 2, "disagree": 0}, "on_each_pair's_order": {"agree": 1, "disagree": 0}, "mean_difference": 0.65, "mean_absolute_difference_as_percent_of_the_mean_size": 3.1, "mean_absolute_difference_in_changes_between_members_as_percent_of_their_mean_size": 3.8}}}, {"quantity": "the gap, in eV", "methods_and_checks": ["DFT in VASP at 0 K, in small ordered cells, from structures that the learned potential PET-MAD proposed. Each functional has its own relaxations, but for the hybrids and any G₀W₀, which are on the r²SCAN+rVV10 structures. Of the checks against measurements that bear on such cells, HSE06 passed 1 and missed none, as the members' records say. A doped cell is one arrangement in one shape of cell, either of which can decide the sign of a change."], "members": [{"member": "Sb", "note": "As the cell repeats, its added Al and Sb atoms form an endless network of sites under 4.7 Å apart.", "r²SCAN+rVV10": 2.53, "PBEsol": 1.63, "LDA": 1.86, "HSE06": 3.69, "dielectric-dependent hybrid": 4.38}, {"member": "Ta", "note": "As the cell repeats, its added Al and Ta atoms form an endless network of sites under 4.7 Å apart.", "r²SCAN+rVV10": 3.25, "PBEsol": 2.69, "LDA": 2.64, "HSE06": 4.34, "dielectric-dependent hybrid": 4.74}], "agreement": {"margin": 0.02, "all methods": {"on_each_member's_sign": {"agree": 2, "disagree": 0}, "on_each_pair's_order": {"agree": 1, "disagree": 0}}, "PBEsol against r²SCAN+rVV10": {"on_each_member's_sign": {"agree": 2, "disagree": 0}, "on_each_pair's_order": {"agree": 1, "disagree": 0}, "mean_difference": -0.73, "mean_absolute_difference_as_percent_of_the_mean_size": 25.3, "mean_absolute_difference_in_changes_between_members_as_percent_of_their_mean_size": 47.2}, "LDA against r²SCAN+rVV10": {"on_each_member's_sign": {"agree": 2, "disagree": 0}, "on_each_pair's_order": {"agree": 1, "disagree": 0}, "mean_difference": -0.64, "mean_absolute_difference_as_percent_of_the_mean_size": 22.1, "mean_absolute_difference_in_changes_between_members_as_percent_of_their_mean_size": 8.3}, "HSE06 against r²SCAN+rVV10": {"on_each_member's_sign": {"agree": 2, "disagree": 0}, "on_each_pair's_order": {"agree": 1, "disagree": 0}, "mean_difference": 1.12, "mean_absolute_difference_as_percent_of_the_mean_size": 38.9, "mean_absolute_difference_in_changes_between_members_as_percent_of_their_mean_size": 9.7}, "dielectric-dependent hybrid against r²SCAN+rVV10": {"on_each_member's_sign": {"agree": 2, "disagree": 0}, "on_each_pair's_order": {"agree": 1, "disagree": 0}, "mean_difference": 1.67, "mean_absolute_difference_as_percent_of_the_mean_size": 57.8, "mean_absolute_difference_in_changes_between_members_as_percent_of_their_mean_size": 50.0}}}]}